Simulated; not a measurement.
{"material": "amorphous Al₅₂B₃₅P₁₃ oxide", "family": "silicate glasses and oxynitrides", "design": {"base": "Al", "second": "B", "second_percent": 35, "third": "P", "third_percent": 13, "fourth": null, "fourth_percent": 0, "nitrogen": 0}, "nominal_atomic_percent": {"Al": 19.77, "B": 13.31, "O": 61.98, "P": 4.94}, "method": "One cell of this glass, which learned potentials quenched from the melt and DFT then relaxed. One cell's values scatter about the glass's. Springs kept the hot anions from pairing. So fast a quench leaves more disorder than a real glass has, and the composition may really crystallise or unmix. VASP then calculated the cells in r²SCAN+rVV10 at one k-point, without spin. A cell counts as relaxed if no force is over 0.15 eV/Å. A learned potential proposes how the ions follow a strain or a field, and directions in which it slides are pinned. That can leave one cell's modulus a fifth too high. The moduli are Voigt's averages, an upper bound. Neighbours are counted within 1.32 times the cation's usual distance to its three nearest anions, and their means are over the cations. The mean bond length averages each kind of bond's median. The formation energy is from the elements' crystals and molecules, whose runs had their own cutoff and k-meshes, with no correction. The electrons' responses are plain r²SCAN's. The spectrum is of independent electrons on a finer mesh, with the empty bands raised by HSE06's shift. Tauc's line is fitted where α is 30,000 to 200,000 per cm, and no gap is given where it ends well below the cells' lowest transitions. The index is at 633 nm, from ε∞ in a finite field, with that spectrum's dispersion.", "check_against_measurements": {"summary": "Against measurements on dense films and bulk glasses of oxides and oxynitrides, this method's mean error, and its root-mean-square error in a change, were: density 1% low and 5% (45 cases); Young's modulus 18% low and 21% (29 cases); index 1% high and 3% (34 cases); dielectric constant κ 3% low and 37% (76 cases); Tauc gap 13% low and 23% (31 cases, and 1 with no value). Over amorphous materials of all sorts, they were 1% high and 2% for 50 bond lengths, and 1% high and 13% for 53 coordination numbers. No formation energy or thermal conductivity was compared.", "properties": {"density": {"bar": "met", "least_change_taken_as_resolved": "12%"}, "Young's modulus": {"bar": "missed, with an error in a change of 21% (23% among films), against a bar of 11% and 64% for predicting no change", "least_change_taken_as_resolved": "26%"}, "refractive index": {"bar": "missed, with an error in a change of 4.1% among films, against a bar of 3.5% and 19% for predicting no change", "least_change_taken_as_resolved": "7%"}, "dielectric constant κ": {"bar": "missed, with an error in a change of 37% (45% among films), against a bar of 15% and 90% for predicting no change", "least_change_taken_as_resolved": "45%"}, "Tauc gap": {"bar": "missed, with an error in a change of 23%, against a bar of 9% and 39% for predicting no change", "least_change_taken_as_resolved": "26%"}, "mean bond length": {"bar": "missed, with an error in a change of 2.7% among films, against a bar of 2% and 22% for predicting no change", "least_change_taken_as_resolved": "4%"}, "mean coordination number": {"bar": "missed, with an error in a change of 13% (15% among films), against a bar of 10% and 69% for predicting no change", "least_change_taken_as_resolved": "17%"}}}, "atoms_in_the_cell": {"Al": 20, "B": 13, "O": 62, "P": 5}, "density_g_per_cm3": 2.475, "youngs_modulus_gpa": 63.428, "mean_coordination": 3.868, "mean_bond_length_angstrom": 1.646, "formation_energy_ev_per_atom": -2.846, "static_dielectric_constant": 5.285, "refractive_index": 1.544, "tauc_gap_ev": 6.671, "bulk_modulus_gpa": 37.113, "shear_modulus_gpa": 26.099, "electronic_dielectric_constant": 2.355, "hse06_gap_between_levels_at_gamma_ev": 6.015, "failures": [], "structure_from_the_learned_potential": {"cubic_cell_side_angstrom": 10.696, "positions_angstrom": {"Al": [[6.223, 6.298, 4.945], [0.967, 1.335, 7.847], [1.755, 9.069, 9.226], [6.649, 5.893, 8.276], [5.634, 0.911, 10.462], [2.103, 0.628, 10.584], [1.123, 3.956, 0.892], [7.471, 4.065, 6.028], [0.024, 3.891, 3.506], [0.965, 4.493, 6.605], [5.463, 10.056, 2.746], [4.207, 7.584, 8.839], [6.929, 8.837, 9.271], [4.178, 10.683, 8.405], [4.649, 3.702, 1.386], [2.843, 5.836, 0.441], [1.736, 8.414, 4.373], [9.158, 0.83, 9.621], [3.111, 8.434, 1.303], [0.159, 6.299, 9.445]], "B": [[9.213, 4.884, 7.835], [1.276, 6.35, 2.692], [7.97, 4.309, 3.262], [5.733, 3.426, 9.492], [0.15, 2.669, 10.039], [0.183, 10.237, 6.011], [1.9, 1.922, 2.658], [7.557, 0.642, 1.153], [7.009, 9.078, 5.023], [4.16, 1.776, 3.331], [9.832, 0.113, 1.564], [1.403, 10.27, 2.354], [2.973, 2.391, 7.221]], "O": [[8.556, 0.377, 2.007], [0.699, 5.134, 2.341], [9.981, 9.305, 6.625], [4.047, 6.614, 7.416], [6.003, 2.388, 8.541], [2.236, 5.587, 6.184], [10.597, 5.179, 7.966], [2.984, 7.887, 5.5], [4.951, 2.715, 2.739], [0.951, 6.977, 3.807], [3.852, 0.818, 10.032], [8.355, 5.614, 8.568], [0.36, 3.988, 5.129], [5.181, 5.398, 1.293], [5.245, 0.625, 7.033], [9.592, 6.836, 10.578], [2.31, 6.824, 1.842], [2.168, 9.249, 2.816], [10.228, 3.552, 0.109], [7.705, 10.011, 5.909], [2.857, 1.084, 7.537], [0.062, 10.354, 2.473], [6.533, 2.57, 6.058], [1.224, 0.04, 9.044], [4.46, 5.959, 5.031], [6.654, 9.574, 3.856], [8.042, 8.847, 10.628], [8.892, 3.914, 6.952], [1.348, 5.358, 10.364], [10.173, 0.292, 0.266], [9.051, 7.929, 2.101], [5.962, 7.407, 8.954], [2.818, 2.201, 3.578], [2.134, 9.484, 0.239], [0.836, 2.707, 2.392], [8.589, 0.162, 8.108], [6.786, 7.845, 5.498], [4.673, 8.919, 1.743], [1.006, 9.755, 5.106], [3.564, 7.228, 10.418], [9.046, 3.563, 3.256], [6.223, 0.425, 1.431], [1.47, 2.352, 10.385], [0.92, 7.683, 8.811], [7.352, 4.76, 4.417], [7.388, 4.682, 2.05], [8.027, 8.504, 7.922], [4.198, 2.959, 6.891], [2.998, 4.156, 1.042], [5.811, 10.196, 9.317], [5.726, 4.7, 9.218], [5.465, 2.83, 0.015], [3.404, 9.11, 8.441], [4.481, 0.527, 3.59], [1.774, 3.045, 7.368], [6.531, 5.434, 6.589], [2.067, 0.757, 1.814], [10.284, 2.053, 8.922], [6.29, 6.701, 3.137], [7.654, 1.136, 10.544], [0.171, 0.81, 6.434], [7.204, 6.739, 0.741]], "P": [[8.574, 9.668, 7.128], [6.491, 5.952, 1.866], [5.524, 2.096, 7.053], [8.619, 7.634, 0.738], [3.426, 6.508, 6.014]]}}, "structure_relaxed_by_dft": {"cubic_cell_side_angstrom": 10.702, "positions_angstrom": {"Al": [[6.232, 6.292, 4.946], [0.968, 1.339, 7.866], [1.752, 9.073, 9.237], [6.662, 5.894, 8.286], [5.648, 0.914, 10.454], [2.119, 0.628, 10.591], [1.124, 3.959, 0.89], [7.474, 4.057, 6.032], [0.023, 3.894, 3.506], [0.972, 4.503, 6.608], [5.466, 10.061, 2.745], [4.218, 7.59, 8.843], [6.933, 8.84, 9.272], [4.182, 10.685, 8.407], [4.653, 3.71, 1.381], [2.838, 5.841, 0.433], [1.752, 8.427, 4.377], [9.154, 0.823, 9.622], [3.11, 8.437, 1.312], [0.146, 6.305, 9.449]], "B": [[9.22, 4.875, 7.848], [1.28, 6.357, 2.698], [7.978, 4.303, 3.259], [5.733, 3.423, 9.492], [0.141, 2.662, 10.055], [0.184, 10.249, 6.01], [1.907, 1.928, 2.659], [7.552, 0.651, 1.158], [6.996, 9.086, 5.019], [4.17, 1.783, 3.333], [9.83, 0.117, 1.568], [1.407, 10.283, 2.352], [2.973, 2.395, 7.227]], "O": [[8.555, 0.392, 2.015], [0.705, 5.136, 2.346], [9.96, 9.315, 6.597], [4.059, 6.633, 7.413], [5.989, 2.369, 8.547], [2.257, 5.582, 6.199], [10.61, 5.173, 7.971], [2.998, 7.872, 5.486], [4.958, 2.732, 2.742], [0.953, 6.997, 3.808], [3.862, 0.814, 10.035], [8.368, 5.613, 8.588], [0.352, 4.019, 5.13], [5.199, 5.403, 1.283], [5.234, 0.619, 7.027], [9.599, 6.846, 10.596], [2.314, 6.828, 1.837], [2.168, 9.256, 2.814], [10.229, 3.552, 0.117], [7.682, 10.024, 5.925], [2.856, 1.09, 7.558], [0.067, 10.377, 2.473], [6.531, 2.568, 6.071], [1.233, 0.041, 9.055], [4.471, 5.941, 5.041], [6.671, 9.592, 3.846], [8.052, 8.849, 10.622], [8.886, 3.899, 6.974], [1.336, 5.367, 10.373], [10.161, 0.281, 0.262], [9.055, 7.959, 2.098], [5.972, 7.406, 8.962], [2.823, 2.214, 3.58], [2.139, 9.489, 0.243], [0.838, 2.711, 2.394], [8.597, 0.152, 8.112], [6.765, 7.853, 5.501], [4.674, 8.91, 1.758], [1.021, 9.758, 5.121], [3.563, 7.231, 10.417], [9.056, 3.556, 3.246], [6.216, 0.415, 1.422], [1.468, 2.349, 10.402], [0.904, 7.694, 8.819], [7.361, 4.75, 4.419], [7.403, 4.696, 2.049], [8.029, 8.507, 7.921], [4.203, 2.953, 6.889], [3.001, 4.163, 1.035], [5.818, 10.201, 9.31], [5.736, 4.694, 9.203], [5.463, 2.83, 0.015], [3.405, 9.112, 8.453], [4.486, 0.528, 3.592], [1.771, 3.053, 7.368], [6.552, 5.441, 6.595], [2.078, 0.765, 1.811], [10.285, 2.046, 8.934], [6.295, 6.693, 3.14], [7.652, 1.141, 10.546], [0.17, 0.811, 6.454], [7.215, 6.756, 0.752]], "P": [[8.565, 9.675, 7.127], [6.5, 5.958, 1.865], [5.521, 2.085, 7.057], [8.627, 7.65, 0.738], [3.44, 6.502, 6.015]]}}, "run_times": ["melt and quench on the learned potential PET-MAD-S 1.6 (with VASP's single points, to correct its pressure), 6 runs (100 atoms): 5,706 to 6,144 s each on 4 vCPUs (AMD EPYC).", "r²SCAN+rVV10 relaxation in VASP, 6 runs (100 atoms): 172 to 893 s each on 16 vCPUs (AMD EPYC, Intel Xeon).", "r²SCAN response to a field in VASP, 4 runs (100 atoms): 462 to 1,207 s each on 16 vCPUs (AMD EPYC, Intel Xeon).", "r²SCAN+rVV10 force constants in VASP, 4 runs (100 atoms): 312 to 633 s each on 16 vCPUs (AMD EPYC, Intel Xeon).", "r²SCAN+rVV10 elastic constants in VASP, 6 runs (100 atoms): 556 to 1,480 s each on 16 vCPUs (AMD EPYC, Intel Xeon).", "HSE06 levels in VASP, 4 runs (100 atoms): 106 to 156 s each on 16 vCPUs (AMD EPYC, Intel Xeon).", "r²SCAN optical spectrum in VASP, 4 runs (100 atoms): 340 to 713 s each on 16 vCPUs (AMD EPYC).", "r²SCAN response to a field in VASP (again, by damped steps, as the Born charges had missed their sum rule) (100 atoms): 1,550 s on 16 vCPUs (AMD EPYC)."]}